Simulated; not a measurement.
{"formula": "CrPd9Sb2", "space_group": "P4/mmm", "property": "magnetocrystalline anisotropy and orbital moments", "method": {"name": "r²SCAN with spin–orbit coupling, in the projected form, by second variation, summed by tetrahedra", "program": "dft", "known_error": "On 20 ferromagnetic metals in our tests, given their measured structures and orders, it had the measured easy direction for 16 and the anisotropy constant within a factor of two for 10, but another order can reverse its sign. r²SCAN has no unique form for spins that can tilt. On 60 random magnets with small cells, in the DFT code but with smearing, older PAW data and coarser k-meshes, the spin–orbit part in its multicollinear form, which we trust less, differed from the projected form's by a median of 21%, and had the other sign for 6. In the projected form, second variation came within 10% of self-consistent runs for 56 of the 58 of those that had both."}, "notes": ["In the calculated order, spins are opposed in all of the Cr–Cr pairs at 3.98 Å and in none at 5.63 Å. The real crystal's pattern can be another.", "The anisotropy is for 0 K, and includes the dipolar energy. We haven't tested the orbital moments against measurements.", "The remaining notes are on the crystal's structure and ground state.", "r²SCAN puts the magnetic metals Cr, Fe and Co too low in energy beside many of their compounds, so one that has been made can seem unstable, most of all where that element is among its competing phases.", "r²SCAN can give a metal moments that are too large, or that the real one lacks, and can choose the wrong order."], "values": {"anisotropy_constant_MJ_per_m3": 0.18, "anisotropy_energy_meV_per_magnetic_atom": 0.21, "easy_axis": "c", "direction_is_clear_of_the_k_point_error": true, "orbital_moments_μB": {"spins along c": {"Cr": 0.007}, "spins along a": {"Cr": 0.009}}}, "structure": {"cell": {"a": 3.982, "c": 11.934}, "sites": [["Cr", "1a", 0, 0, 0], ["Pd", "1c", 0.5, 0.5, 0], ["Pd", "2e", 0, 0.5, 0.5], ["Pd", "2h", 0.5, 0.5, 0.3339], ["Pd", "4i", 0, 0.5, 0.1621], ["Sb", "2g", 0, 0, 0.3243]], "relaxed_in": "r²SCAN", "starting_structure": "a calculated one from the Alexandria database"}, "ground_state": {"method": "r²SCAN", "program": "dft", "energy_above_hull_meV_per_atom": 34, "magnetic_order": "antiferromagnetic"}, "notes_on_the_results": {"notes": ["Spin–orbit coupling is added to the collinear state by second variation. In r²SCAN the spin moments within atomic spheres are Cr ±3.54 μB.", "The easy axis is c. Spins at right angles to it, along a, cost 0.212 meV per magnetic atom more, so K = 0.180 MJ/m³, to within about 0.027 from the k-points and how they are summed.", "In meV per magnetic atom, the energy along a less that along c is made of +0.190 from spin–orbit coupling in second variation with smearing, +0.000 from removing the smearing and +0.023 from the dipolar fields between the atoms (without a sample's shape). Half the change in each element's spin–orbit energy is Cr +0.066, Pd +0.052, Sb +0.029. That splits what two elements cause together equally between them, and would add up to the first part if second order were exact.", "Orbital moments are means over a site's atoms, projected on orthogonalised (Löwdin) atomic orbitals, in second variation, and positive where parallel to the atom's spin.", "The dipolar part is summed over the spin density of the run without spin–orbit coupling. It leaves out each atom's field on itself, taking an atom to be all the points that lie nearest to it.", "In its projected form, r²SCAN sees the spin density only along the direction that is being tested, so a tilt of the spins away from that direction has no exchange field.", "The finest k-mesh has 1,024 points. The directions' energies are summed on it by tetrahedra, which have no smearing but converge more slowly with the k-mesh. The density, the spin and orbital moments and the elements' shares have a Gaussian smearing of 0.1 eV. The PAW data and the cutoff, of 528 eV, are the defaults of the DFT code."]}, "run_times": {"this_property": ["r²SCAN single point (24 atoms, 128 k-points, spin-polarised): 48 s on 8 vCPUs (Intel Xeon).", "NumPy and SciPy, dipolar sum over the spin density: 35 s on 8 vCPUs (Intel Xeon).", "r²SCAN single point with force-theorem magnetic anisotropy, continued from the converged state, 2 runs (24 atoms, 128 k-points, spin-polarised): 2.7 min and 9.6 min (1,024-point k-mesh for the non-self-consistent bands) on 8 vCPUs (Intel Xeon).", "Together these used 1.8 vCPU-hours."]}}